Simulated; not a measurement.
{"formula": "Sr3V2O6", "space_group": "P-1", "property": "band gap", "method": {"name": "HSE06, without phonons or spin–orbit coupling", "program": "dft", "known_error": "In our tests on seven magnetic oxides of Ti or V, HSE06's gap was 0.9 to 2.2 eV wider than the measured one."}, "notes": ["Whether the gap is direct is judged in the zone of the magnetic cell, which is twice as large as the crystal's primitive cell and folds its bands.", "HSE06 can hold up moments and open a false gap in a compound that is really a metal, as many with one d electron or a mixed valence are.", "The remaining notes are on the crystal's structure and ground state.", "r²SCAN+U can choose the wrong magnetic order, or give one to a crystal that really has none.", "With a U, an order of the d orbitals can distort a crystal far more than it really does."], "caution": "The crystal's structure or ground state is in some doubt; see the notes after the results.", "structure": {"cell": {"a": 6.612, "b": 6.648, "c": 6.663, "alpha": 93.15, "beta": 93.22, "gamma": 93.22}, "sites": [["Sr", "2i", 0.117, 0.7449, 0.3833], ["Sr", "2i", 0.2485, 0.6149, 0.8854], ["Sr", "2i", 0.3819, 0.1181, 0.7536], ["V", "1a", 0, 0, 0], ["V", "1h", 0.5, 0.5, 0.5], ["V", "2i", 0.2519, 0.2447, 0.2533], ["O", "2i", 0.0227, 0.8972, 0.7106], ["O", "2i", 0.0973, 0.2864, 0.9686], ["O", "2i", 0.2128, 0.4044, 0.5339], ["O", "2i", 0.2886, 0.9688, 0.0971], ["O", "2i", 0.4005, 0.528, 0.2132], ["O", "2i", 0.4769, 0.7904, 0.6019]], "relaxed_in": "r²SCAN+U (U = 1 eV on V)", "starting_structure": "a guess, made by putting other elements into another crystal's structure, and relaxing or resizing it with learned potentials"}, "values": {"band_gap_eV": 2.48, "gap_type": "indirect, but nearly direct", "least_direct_gap_eV": 2.5, "sizes_of_the_largest_moments_within_atomic_spheres_μB": {"V": 1.51}}, "ground_state": {"method": "r²SCAN+U", "program": "dft", "energy_above_hull_meV_per_atom": 0, "band_gap_eV": 1.08, "magnetic_order": "antiferromagnetic"}, "notes_on_the_results": {"notes": ["The remaining notes are on the crystal's structure and ground state.", "The crystal's structure is within 0.1 Å of space group C2/c.", "The crystal's relaxation began in space group R-3c with 22 atoms in the primitive cell, and didn't keep that symmetry.", "The lowest calculated mixture of competing phases rests on the fitted energy of V, with which that metal's compounds are usually off by 0.1 eV for each of its atoms, and seldom by over 0.3. Alloys and other metal-rich compounds of V are left out in r²SCAN+U, and one of them might lower the mixture."]}, "run_times": {"this_property": ["HSE06 single point with band energies (44 atoms, 18 k-points, bands at 3 k-points, spin-polarised): 3.4 min on 32 vCPUs (AMD EPYC)."]}}